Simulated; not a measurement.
{"material": "amorphous B₅₁Si₄₉ oxynitride with 33% N", "family": "silicate glasses and oxynitrides", "design": {"base": "B", "second": "Si", "second_percent": 49, "third": null, "third_percent": 0, "fourth": null, "fourth_percent": 0, "nitrogen": 33}, "nominal_atomic_percent": {"B": 20.42, "N": 19.79, "O": 40.18, "Si": 19.62}, "method": "One cell of this glass, which learned potentials quenched from the melt and DFT then relaxed. One cell's values scatter about the glass's. Springs kept the hot anions from pairing. So fast a quench leaves more disorder than a real glass has, and the composition may really crystallise or unmix. VASP then calculated the cells in r²SCAN+rVV10 at one k-point, without spin. A cell counts as relaxed if no force is over 0.15 eV/Å. A learned potential proposes how the ions follow a strain or a field, and directions in which it slides are pinned. That can leave one cell's modulus a fifth too high. The moduli are Voigt's averages, an upper bound. Neighbours are counted within 1.32 times the cation's usual distance to its three nearest anions, and their means are over the cations. The mean bond length averages each kind of bond's median. The formation energy is from the elements' crystals and molecules, whose runs had their own cutoff and k-meshes, with no correction. The electrons' responses are plain r²SCAN's. The spectrum is of independent electrons on a finer mesh, with the empty bands raised by HSE06's shift. Tauc's line is fitted where α is 30,000 to 200,000 per cm, and no gap is given where it ends well below the cells' lowest transitions. The index is at 633 nm, from ε∞ in a finite field, with that spectrum's dispersion.", "check_against_measurements": {"summary": "Against measurements on dense films and bulk glasses of oxides and oxynitrides, this method's mean error, and its root-mean-square error in a change, were: density 1% low and 5% (45 cases); Young's modulus 18% low and 21% (29 cases); index 1% high and 3% (34 cases); dielectric constant κ 3% low and 37% (76 cases); Tauc gap 13% low and 23% (31 cases, and 1 with no value). Over amorphous materials of all sorts, they were 1% high and 2% for 50 bond lengths, and 1% high and 13% for 53 coordination numbers. No formation energy or thermal conductivity was compared.", "properties": {"density": {"bar": "met", "least_change_taken_as_resolved": "12%"}, "Young's modulus": {"bar": "missed, with an error in a change of 21% (23% among films), against a bar of 11% and 64% for predicting no change", "least_change_taken_as_resolved": "26%"}, "refractive index": {"bar": "missed, with an error in a change of 4.1% among films, against a bar of 3.5% and 19% for predicting no change", "least_change_taken_as_resolved": "7%"}, "dielectric constant κ": {"bar": "missed, with an error in a change of 37% (45% among films), against a bar of 15% and 90% for predicting no change", "least_change_taken_as_resolved": "57%"}, "Tauc gap": {"bar": "missed, with an error in a change of 23%, against a bar of 9% and 39% for predicting no change", "least_change_taken_as_resolved": "26%"}, "mean bond length": {"bar": "missed, with an error in a change of 2.7% among films, against a bar of 2% and 22% for predicting no change", "least_change_taken_as_resolved": "4%"}, "mean coordination number": {"bar": "missed, with an error in a change of 13% (15% among films), against a bar of 10% and 69% for predicting no change", "least_change_taken_as_resolved": "17%"}}}, "caution": "Some of these results are doubtful; see the notes after them.", "atoms_in_the_cell": {"B": 20, "N": 20, "O": 40, "Si": 20}, "density_g_per_cm3": 2.318, "youngs_modulus_gpa": 74.922, "mean_coordination": 3.45, "mean_bond_length_angstrom": 1.557, "formation_energy_ev_per_atom": -2.064, "bulk_modulus_gpa": 56.292, "shear_modulus_gpa": 29.308, "failures": [], "structure_from_the_learned_potential": {"cubic_cell_side_angstrom": 10.673, "positions_angstrom": {"B": [[6.921, 8.748, 4.538], [6.734, 8.132, 6.866], [1.312, 9.617, 0.898], [2.397, 6.535, 6.993], [6.583, 7.264, 0.563], [7.046, 6.69, 3.121], [2.403, 10.468, 6.069], [10.341, 9.497, 6.647], [4.736, 1.714, 2.443], [3.037, 5.449, 2.546], [5.491, 2.387, 7.764], [5.646, 0.063, 3.687], [6.586, 4.78, 1.487], [4.55, 7.466, 7.712], [1.997, 2.475, 9.747], [1.18, 2.645, 1.392], [7.71, 5.449, 10.004], [8.637, 0.592, 10.362], [2.899, 6.756, 0.575], [3.521, 3.098, 6.67]], "N": [[1.805, 5.992, 3.087], [2.41, 10.152, 7.317], [2.271, 10.344, 1.766], [1.986, 3.902, 9.48], [5.915, 1.408, 3.249], [8.298, 4.579, 9.018], [1.582, 6.486, 0.025], [7.047, 4.466, 0.225], [3.626, 10.421, 10.0], [2.096, 2.012, 0.445], [7.5, 6.865, 10.228], [0.363, 2.089, 2.42], [7.626, 3.14, 4.72], [6.069, 8.598, 0.182], [9.198, 0.069, 3.184], [10.269, 9.116, 7.849], [10.024, 4.435, 3.851], [8.59, 9.85, 9.945], [3.407, 5.469, 1.117], [1.036, 9.85, 10.098]], "O": [[7.448, 8.284, 5.71], [2.427, 0.115, 4.791], [0.026, 7.083, 4.255], [9.674, 0.892, 0.524], [0.628, 8.584, 1.482], [4.541, 8.341, 8.735], [7.701, 5.791, 3.861], [3.871, 4.857, 3.467], [4.64, 1.218, 1.19], [8.726, 5.119, 6.24], [8.323, 2.4, 2.133], [1.067, 4.024, 1.28], [6.823, 7.978, 3.389], [6.138, 1.762, 6.739], [8.302, 0.645, 5.758], [5.513, 7.507, 6.748], [6.436, 10.003, 4.499], [9.99, 7.669, 10.074], [7.848, 1.661, 9.96], [3.554, 7.935, 0.55], [1.33, 5.954, 7.6], [10.055, 6.287, 1.725], [1.875, 1.524, 8.787], [6.042, 2.987, 8.845], [10.586, 3.872, 7.746], [3.581, 6.514, 7.667], [10.463, 9.923, 5.435], [6.308, 3.943, 2.499], [7.202, 8.541, 8.067], [6.508, 6.3, 1.777], [4.133, 2.523, 7.722], [2.336, 3.724, 6.803], [2.405, 8.5, 3.71], [4.435, 10.187, 3.305], [4.133, 3.105, 5.442], [8.419, 2.735, 7.285], [2.334, 7.051, 5.745], [10.38, 1.898, 4.977], [1.775, 3.427, 4.28], [3.639, 2.339, 2.94]], "Si": [[7.6, 2.045, 6.089], [1.407, 4.375, 7.942], [0.29, 2.949, 3.897], [7.104, 2.631, 3.159], [10.192, 9.191, 9.481], [7.425, 8.593, 9.664], [3.354, 3.451, 4.083], [8.526, 4.625, 4.693], [7.38, 3.205, 9.709], [3.17, 0.7, 0.71], [9.545, 1.252, 2.11], [1.666, 7.216, 4.294], [9.56, 0.46, 4.718], [9.04, 4.198, 7.548], [2.21, 10.573, 8.943], [0.197, 7.235, 0.667], [0.077, 5.83, 3.145], [4.44, 8.899, 10.242], [2.003, 4.841, 0.225], [2.835, 9.98, 3.354]]}}, "structure_relaxed_by_dft": {"cubic_cell_side_angstrom": 10.675, "positions_angstrom": {"B": [[6.942, 8.734, 4.532], [6.749, 8.116, 6.862], [1.31, 9.628, 0.89], [2.38, 6.554, 7.006], [6.569, 7.263, 0.575], [7.06, 6.673, 3.111], [2.412, 10.48, 6.066], [10.347, 9.495, 6.664], [4.756, 1.718, 2.444], [3.044, 5.465, 2.549], [5.488, 2.37, 7.764], [5.658, 0.047, 3.684], [6.567, 4.76, 1.486], [4.547, 7.484, 7.71], [1.986, 2.486, 9.749], [1.186, 2.649, 1.395], [7.714, 5.45, 10.014], [8.628, 0.586, 10.363], [2.891, 6.775, 0.57], [3.522, 3.098, 6.679]], "N": [[1.81, 6.006, 3.097], [2.393, 10.14, 7.312], [2.283, 10.351, 1.759], [1.968, 3.918, 9.491], [5.934, 1.386, 3.24], [8.304, 4.579, 9.026], [1.567, 6.496, 0.037], [7.037, 4.461, 0.223], [3.62, 10.44, 9.99], [2.097, 2.024, 0.442], [7.491, 6.861, 10.246], [0.376, 2.083, 2.422], [7.63, 3.135, 4.725], [6.061, 8.597, 0.177], [9.224, 0.062, 3.188], [10.256, 9.061, 7.849], [10.04, 4.437, 3.86], [8.582, 9.854, 9.935], [3.413, 5.488, 1.118], [1.033, 9.845, 10.089]], "O": [[7.464, 8.263, 5.705], [2.454, 0.137, 4.788], [0.019, 7.096, 4.258], [9.671, 0.885, 0.523], [0.623, 8.598, 1.481], [4.54, 8.368, 8.726], [7.709, 5.764, 3.842], [3.878, 4.878, 3.475], [4.645, 1.233, 1.183], [8.725, 5.118, 6.241], [8.344, 2.401, 2.144], [1.067, 4.033, 1.296], [6.858, 7.967, 3.377], [6.141, 1.742, 6.741], [8.313, 0.64, 5.758], [5.514, 7.511, 6.746], [6.441, 9.981, 4.498], [9.966, 7.68, 10.091], [7.835, 1.662, 9.974], [3.542, 7.954, 0.534], [1.316, 5.963, 7.612], [10.05, 6.295, 1.732], [1.854, 1.535, 8.786], [6.037, 2.991, 8.835], [10.588, 3.86, 7.743], [3.566, 6.537, 7.679], [10.492, 9.942, 5.459], [6.289, 3.914, 2.491], [7.227, 8.519, 8.063], [6.498, 6.285, 1.783], [4.122, 2.488, 7.722], [2.341, 3.736, 6.816], [2.399, 8.514, 3.718], [4.443, 10.176, 3.299], [4.142, 3.13, 5.454], [8.411, 2.741, 7.289], [2.314, 7.085, 5.763], [10.397, 1.898, 4.98], [1.791, 3.424, 4.278], [3.67, 2.35, 2.955]], "Si": [[7.603, 2.039, 6.092], [1.399, 4.382, 7.947], [0.303, 2.954, 3.896], [7.111, 2.621, 3.161], [10.185, 9.194, 9.478], [7.428, 8.576, 9.662], [3.372, 3.468, 4.087], [8.537, 4.618, 4.695], [7.374, 3.205, 9.71], [3.175, 0.713, 0.7], [9.562, 1.245, 2.108], [1.66, 7.228, 4.303], [9.577, 0.458, 4.722], [9.042, 4.201, 7.555], [2.197, 10.582, 8.933], [0.186, 7.247, 0.672], [0.079, 5.84, 3.148], [4.44, 8.919, 10.239], [2.0, 4.854, 0.24], [2.841, 9.989, 3.349]]}}, "notes_on_the_results": {"known_limit": "Over the 6 cells of amorphous B₅₁Si₄₉ oxynitride with 33% N, 11 of the 123 B atoms have only two neighbours. The learned potential's fast quench often leaves such atoms, so boron's coordination here, and the properties that depend on it, needn't be a real glass's."}, "run_times": ["melt and quench on the learned potential PET-MAD-S 1.6 (with VASP's single points, to correct its pressure), 6 runs (100 to 102 atoms): 3,668 to 6,887 s each on 4 vCPUs (AMD EPYC, Intel Xeon).", "r²SCAN+rVV10 relaxation in VASP, 6 runs (100 to 102 atoms): 290 to 576 s each on 16 vCPUs (AMD EPYC, Intel Xeon).", "r²SCAN response to a field in VASP, 4 runs (100 atoms): 510 to 1,292 s each on 16 vCPUs (AMD EPYC, Intel Xeon).", "r²SCAN+rVV10 force constants in VASP, 4 runs (100 atoms): 363 to 651 s each on 16 vCPUs (AMD EPYC, Intel Xeon).", "r²SCAN+rVV10 elastic constants in VASP, 6 runs (100 to 102 atoms): 496 to 1,005 s each on 16 vCPUs (AMD EPYC, Intel Xeon).", "HSE06 levels in VASP, 4 runs (100 atoms): 116 to 142 s each on 16 vCPUs (AMD EPYC, Intel Xeon).", "r²SCAN optical spectrum in VASP, 4 runs (100 atoms): 413 to 618 s each on 16 vCPUs (AMD EPYC, Intel Xeon).", "r²SCAN response to a field in VASP (again, by damped steps, as the Born charges had missed their sum rule) (100 atoms): 1,024 s on 16 vCPUs (Intel Xeon)."]}